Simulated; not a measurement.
{"formula": "Fe2Mo3O8", "space_group": "Cmc2_1", "property": "Bader charges", "method": {"name": "r²SCAN+U (U = 2.5 eV on Fe and 2.7 eV on Mo), with Bader's analysis of the density", "program": "our DFT code", "known_error": "In our tests on over 100 crystals, our DFT code's and VASP's mean charges of an element differed by 0.01 e in the median, and by about 0.3 e at most, in perchlorates, where our DFT code's match a calculation with all the electrons."}, "notes": ["Sites are numbered by element in the order of the structure's list, and are given only where an element's atoms differ by 0.05 e or more.", "A Bader charge is not an oxidation state: in a salt it's usually smaller, and in an alloy it also counts how the atoms share the space.", "Our own script averages the atoms' charges, and gives any maximum of the density on a bond between two like atoms of a non-metal or metalloid to those atoms.", "The remaining notes are on the crystal's structure and ground state.", "In our tests on oxides, the gap in r²SCAN with a U missed measured ones by 0.5 eV on average, and was about as often too wide as too narrow.", "r²SCAN+U can choose the wrong magnetic order, or give one to a crystal that really has none.", "With a U, an order of the d orbitals can distort a crystal far more than it really does.", "A U works against bonds between atoms of Mo or W, and favours moments in their place: in our tests with r²SCAN, it removed the pairs of MoO₂'s measured structure, and took the real La₂Mo₂O₇ from 9 to 67 meV per atom above the hull. This crystal has such bonds, so its energy above the hull is probably too high."], "caution": "The crystal's structure or ground state is in some doubt; see the notes after the results.", "values": {"mean_charges_e": {"Fe": 1.51, "Mo": 2.15, "O": -1.18}, "charges_of_unlike_sites_e": {"Fe1": 1.54, "Fe2": 1.47, "O1": -1.28, "O2": -1.27, "O3": -1.12, "O4": -1.02, "O5": -1.28, "O6": -1.1}, "mean_basin_volumes_Å3": {"Fe": 10.5, "Mo": 9.9, "O": 12.0}}, "structure": {"cell": {"a": 5.778, "b": 10.014, "c": 10.13}, "sites": [["Fe", "4a", 0, 0.1684, 0], ["Fe", "4a", 0, 0.1685, 0.4403], ["Mo", "4a", 0, 0.3548, 0.7371], ["Mo", "8b", 0.2182, 0.4275, 0.2373], ["O", "4a", 0, 0.0152, 0.8528], ["O", "4a", 0, 0.1654, 0.6345], ["O", "4a", 0, 0.3333, 0.1218], ["O", "4a", 0, 0.4996, 0.3775], ["O", "8b", 0.2342, 0.2449, 0.8471], ["O", "8b", 0.2496, 0.0826, 0.1229]], "relaxed_in": "r²SCAN+U (U = 2.5 eV on Fe and 2.7 eV on Mo)", "starting_structure": "a measured one from the Crystallography Open Database"}, "ground_state": {"method": "r²SCAN+U", "program": "our DFT code", "energy_above_hull_meV_per_atom": 94, "magnetic_order": "antiferromagnetic"}, "notes_on_the_results": {"notes": ["The remaining notes are on the crystal's structure and ground state.", "The crystal's structure is within 0.1 Å of space group P6_3mc.", "The crystal's relaxation began in space group P6_3mc with 26 atoms in the primitive cell, and didn't keep that symmetry.", "Started from a learned potential's guess instead, DFT relaxes the crystal into another form, with space group Cmc2_1 and 12.08 Å³ per atom, which is 5 meV per atom lower, and which the energy above the hull doesn't count."]}, "run_times": {"this_property": ["Our DFT code, r²SCAN+U single point with Bader charges (26 atoms, 144 k-points, spin-polarised): 95 s on 16 vCPUs (AMD EPYC)."]}}